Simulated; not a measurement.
{"formula": "Y3RhIr2Al2Sn", "space_group": "Amm2", "property": "Bader charges", "method": {"name": "r²SCAN, with Bader's analysis of the density", "program": "our DFT code", "known_error": "In our tests on over 100 crystals, our DFT code's and VASP's mean charges of an element differed by 0.01 e in the median, and by about 0.3 e at most, in perchlorates, where our DFT code's match a calculation with all the electrons."}, "notes": ["A Bader charge is not an oxidation state: in a salt it's usually smaller, and in an alloy it also counts how the atoms share the space.", "Our own script averages the atoms' charges, and gives any maximum of the density on a bond between two like atoms of a non-metal or metalloid to those atoms.", "Electrons between the atoms, as in an electride, count as an atom's unless the density has a maximum there.", "The values leave out spin–orbit coupling."], "values": {"mean_charges_e": {"Y": 1.69, "Rh": -2.6, "Ir": -2.48, "Al": 1.34, "Sn": -0.17}, "mean_basin_volumes_Å3": {"Y": 14.7, "Rh": 28.5, "Ir": 30.9, "Al": 10.4, "Sn": 22.6}}, "structure": {"cell": {"a": 4.034, "b": 12.307, "c": 7.157}, "sites": [["Y", "2a", 0, 0, 0], ["Y", "4d", 0, 0.2074, 0.3804], ["Rh", "2a", 0, 0, 0.6038], ["Ir", "4e", 0.5, 0.1724, 0.0818], ["Al", "4e", 0.5, 0.1207, 0.7151], ["Sn", "2b", 0.5, 0, 0.3452]], "relaxed_in": "r²SCAN", "starting_structure": "a calculated one from the Open Quantum Materials Database"}, "ground_state": {"method": "r²SCAN", "program": "our DFT code", "energy_above_hull_meV_per_atom": 76, "magnetic_order": "none"}, "run_times": {"this_property": ["Our DFT code, r²SCAN single point with Bader charges (9 atoms, 480 k-points): 42 s on 4 vCPUs (AMD EPYC)."]}}